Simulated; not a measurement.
{"material": "Al0.75Sc0.25N with Hf on 6.25% of the cation sites and compensating vacancies on 2.08% of the cation sites, as a (0001) film at -1% biaxial strain", "series": ["Al0.75Sc0.25N with 3 Hf on cation sites and 1 cation vacancy, in a cell of 48 formula units, as a film: the strain changes", "Al0.75Sc0.25N with 3 X on cation sites and 1 cation vacancy, in a cell of 48 formula units, as a film at -1% strain: the element X changes"], "method": "Plane-wave PAW DFT in our DFT code, with static nuclei, in a neutral periodic cell of 48 formula units, Al32Sc12Hf3N48. Structures were searched with the learned potential PET-MAD, which also proposed the steps, and relaxed on r²SCAN+rVV10's forces at the k-point (¼, ¼, ¼). Values in r²SCAN, PBEsol and LDA are each relaxed again in that functional, on its own lattice, and HSE06's are single points on the r²SCAN+rVV10 structures. Energies, gaps and charges are taken on four k-points that include Γ, after a search for lower electronic states, which also tries spin in the main method, and in the others if the gap is narrow. A gap is between the last filled and the first empty level there, a defect's included. The smooth cutoff is centred at 570 eV, or 510 eV in HSE06. The film is a bulk cell with no surfaces, whose plane is held at this strain from the same composition's stress-free wurtzite phase (positive is tensile). Its height is free. The cations are in one fixed quasi-random arrangement. Coordinations are Hoppe's effective ones, with their weighted bond lengths. The dopants' and vacancies' sites aren't searched again in the reversed state, so it can differ in energy. Uniform reversal is a climbing elastic band on which the columns of atoms along c are held in step. The atoms are otherwise free. A barrier is its top over the starting state. That top wasn't tested for a second unstable direction, so a lower way may lie beside it. The polarisation is half the charge that a reversal moves along c, by Berry phases. Those phases, and the images' and the reversed state's energies, are at (¼, ¼, ¼). The steepest slope is the field along c at which the band's own path would run downhill throughout. Nothing is relaxed in a field, so it only estimates the intrinsic coercive field. Real films switch by nuclei and moving walls, at lower fields. The free path holds no atoms, and its barrier depends on the cell's size. It was searched with PET-MAD, on which its way between the saddles rests. The other methods have only the saddle that is highest in the main one.", "known_errors": ["The checks against measurements give mean differences, for r²SCAN+rVV10 unless another method is named. Our marks were set beforehand. A value's is in brackets, and changes between compositions or stresses have to be within 50% of their size, with 80% going the right way.", "The polarisation, against the remanent one of AlScN, AlBN, AlYN, AlGdN, GaScN and ZnMgO films: 7% off on 15 values (mark 10%); the changes are 37% off; 6 of 6 go the right way. This met our marks.", "The steepest slope of a uniform reversal's energy against its polarisation, in stress-free cells, against alloy films' coercive fields: 4.0 times as large on 9 values (mark 50%). This missed our marks. In clamped AlScN it's 6 times. Films switch by nuclei and moving walls.", "That slope's relative changes, against those of coercive fields: the changes are 39% off; 12 of 14 go the right way. This met our marks.", "Barriers have no measured values. Other dopants weren't checked, nor the effects of vacancies.", "VASP's r²SCAN+rVV10 differs by 1% on 6 barriers (of 228 meV per formula unit on average).", "In undoped crystals, on 24 barriers (of 409 meV per formula unit on average), the differences from the RPA are 3% for r²SCAN+rVV10, 4% for r²SCAN, 8% for PBEsol, 4% for LDA and 2% for HSE06.", "The free path is searched twice, the second time harder, and the lower sound one is kept. ", "Our DFT code warns that the Berry phases' mesh is coarse, but 2×2×4 k-points changed 7 polarisations by 0.2% at most.", "Another quasi-random arrangement of the dopants changed 12 uniform barriers by 4% on average, and 19 meV per formula unit at most."], "starting_state": {"r²SCAN+rVV10": {"a_A": 3.241, "c_A": 4.982, "c_over_a": 1.537, "mean_u": 0.3987, "least_and_most_buckling_of_a_column_A": [0.06, 0.62], "volume_per_cation_site_A3": 22.66, "by_element": {"Al": {"coordination": 4.0, "bond_A": 1.894, "bader_charge_e": 2.5}, "Sc": {"coordination": 4.0, "bond_A": 2.074, "bader_charge_e": 1.88}, "Hf": {"coordination": 4.4, "bond_A": 2.08, "bader_charge_e": 2.35}, "N": {"coordination": 3.7, "bond_A": 1.934, "bader_charge_e": -2.28}}, "mean_stress_in_the_plane_GPa": -3.2}, "gap_eV": {"r²SCAN+rVV10": 2.86, "HSE06": 3.68}}, "uniform_reversal": {"by the layered hexagonal structure": {"motion": "Each buckled layer flattens, and buckles the other way.", "barrier_meV_per_formula_unit": {"r²SCAN+rVV10": 256.4, "r²SCAN": 264.7, "PBEsol": 212.7, "LDA": 210.5, "HSE06": 255.2}, "polarisation_uC_per_cm2": {"r²SCAN+rVV10": 108.5, "r²SCAN": 109.2, "PBEsol": 106.7, "LDA": 107.2}, "steepest_slope_as_a_field_there_and_back_MV_per_cm": {"r²SCAN+rVV10": [24.1, 23.6], "r²SCAN": [24.4, 24.1], "PBEsol": [20.6, 20.2], "LDA": [21.0, 20.5]}, "reversed_state's_energy_meV_per_formula_unit": {"r²SCAN+rVV10": 9.7, "r²SCAN": 9.1, "PBEsol": 8.3, "LDA": 9.3}, "r²SCAN+rVV10": {"anions'_mean_travel_against_the_cations_A": 1.025, "effective_charge_of_an_anion_over_that_travel_e": -2.99, "images": {"charge_switched_uC_per_cm2": [0.0, 6.1, 15.8, 31.3, 53.3, 80.1, 109.3, 137.4, 163.6, 185.4, 200.7, 210.8, 217.0], "energy_meV_per_formula_unit": [0.0, 9.6, 39.2, 90.9, 161.8, 228.4, 256.0, 230.4, 167.1, 98.3, 47.9, 18.8, 9.7], "largest_force_left_eV_per_A": 0.05}}, "top": {"r²SCAN+rVV10": {"a_A": 3.241, "c_A": 4.549, "c_over_a": 1.404, "mean_u": 0.5011, "least_and_most_buckling_of_a_column_A": [-0.04, 0.05], "volume_per_cation_site_A3": 20.69, "by_element": {"Al": {"coordination": 3.4, "bond_A": 1.839, "bader_charge_e": 2.52}, "Sc": {"coordination": 4.2, "bond_A": 2.035, "bader_charge_e": 1.85}, "Hf": {"coordination": 4.4, "bond_A": 2.026, "bader_charge_e": 2.33}, "N": {"coordination": 3.4, "bond_A": 1.887, "bader_charge_e": -2.29}}, "mean_stress_in_the_plane_GPa": -26.9}, "gap_eV": {"r²SCAN+rVV10": 1.99, "HSE06": 2.75}}}}, "lowest_free_path_found": {"search": "PET-MAD relaxed 10 paths, towards 1 reversed state. The one that was kept, by its r²SCAN+rVV10 top, began as the route by the layered hexagonal structure, taken by single columns. It has 17 high summits in PET-MAD, of which r²SCAN+rVV10 refined 1.", "barrier_meV_per_formula_unit": {"r²SCAN+rVV10": 64.9, "r²SCAN": 63.2, "PBEsol": 60.9, "LDA": 62.7, "HSE06": 61.8}, "r²SCAN+rVV10": {"barrier_eV_per_cell": 3.12, "barrier_over_the_lowest_uniform_one": 0.25, "columns_at_the_top": {"under a fifth of the way": 13, "on their way": 2, "over four fifths of the way": 9}}, "top": {"r²SCAN+rVV10": {"a_A": 3.241, "c_A": 4.989, "c_over_a": 1.539, "mean_u": 0.4817, "least_and_most_buckling_of_a_column_A": [-0.62, 0.61], "volume_per_cation_site_A3": 22.69, "by_element": {"Al": {"coordination": 3.9, "bond_A": 1.883, "bader_charge_e": 2.5}, "Sc": {"coordination": 4.0, "bond_A": 2.071, "bader_charge_e": 1.89}, "Hf": {"coordination": 4.5, "bond_A": 2.079, "bader_charge_e": 2.37}, "N": {"coordination": 3.7, "bond_A": 1.924, "bader_charge_e": -2.29}}, "mean_stress_in_the_plane_GPa": -5.8}, "gap_eV": {"r²SCAN+rVV10": 2.74, "HSE06": 3.59}}}, "changes": {"from": "Al0.75Sc0.25N with Hf on 6.25% of the cation sites and compensating vacancies on 2.08% of the cation sites, as a (0001) film at 0% biaxial strain", "the barrier to uniform reversal by the layered hexagonal structure, in meV per formula unit": {"r²SCAN+rVV10": 57.8, "r²SCAN": 57.0, "PBEsol": 55.4, "LDA": 57.2, "HSE06": 56.8, "methods_agree_on_the_sign": "yes"}, "the barrier on the lowest free path found, in meV per formula unit": {"r²SCAN+rVV10": 7.6, "r²SCAN": 6.8, "PBEsol": 8.4, "LDA": 9.3, "HSE06": 7.0, "methods_agree_on_the_sign": "yes"}, "the polarisation that reverses by the layered hexagonal structure, in μC/cm²": {"r²SCAN+rVV10": 6.7, "r²SCAN": 6.6, "PBEsol": 7.4, "LDA": 7.7, "methods_agree_on_the_sign": "yes"}}, "r²SCAN+rVV10_structure_at_the_top_by_the_layered_hexagonal_structure": {"cell_A": [[9.722, 0.0, 0.0], [0.0, 11.227, 0.0], [0.0, 0.0, 9.098]], "fractional_positions": {"Al": "0.9978 0.0061 0.9762; 0.1553 0.2562 0.9728; 0.0019 0.1627 0.2299; 0.1706 0.4083 0.2284; 0.9968 0.9999 0.4723; 0.1582 0.2504 0.4726; 0.9961 0.1623 0.7183; 0.1641 0.4179 0.7154; 0.0025 0.4945 0.9798; 0.1636 0.9256 0.2249; 0.0011 0.4983 0.4672; 0.1621 0.7530 0.4797; 0.9956 0.6690 0.7213; 0.1602 0.9202 0.7224; 0.3302 0.1723 0.2234; 0.5040 0.4088 0.2434; 0.5050 0.2437 0.4705; 0.3298 0.4956 0.9715; 0.5009 0.7495 0.9679; 0.4991 0.9215 0.2265; 0.5010 0.7571 0.4855; 0.5016 0.9183 0.7235; 0.8398 0.2442 0.9842; 0.6652 0.1598 0.2259; 0.6702 0.9970 0.4739; 0.8333 0.2383 0.4668; 0.6704 0.1561 0.7225; 0.8324 0.7534 0.9611; 0.8341 0.9230 0.2309; 0.8337 0.7562 0.4894; 0.6714 0.6745 0.7026; 0.8379 0.9195 0.7189", "Sc": "0.1598 0.7519 0.9653; 0.3288 0.0049 0.9743; 0.5039 0.2538 0.9742; 0.3304 0.0005 0.4728; 0.3265 0.1753 0.7211; 0.5178 0.4189 0.6885; 0.3359 0.6659 0.2210; 0.3347 0.4963 0.4671; 0.3334 0.6671 0.7224; 0.6726 0.9917 0.9756; 0.8286 0.4075 0.2448; 0.6622 0.6634 0.2654", "Hf": "0.9949 0.6701 0.2273; 0.8405 0.4116 0.7047; 0.6714 0.5087 0.9762", "N": "0.9986 0.0013 0.2274; 0.1628 0.2467 0.2263; 0.0007 0.1612 0.4715; 0.1557 0.4112 0.4702; 0.0000 0.0019 0.7220; 0.1425 0.2591 0.7209; 0.0007 0.1665 0.9778; 0.1651 0.4186 0.9751; 0.0114 0.4925 0.2268; 0.1644 0.7648 0.2222; 0.9984 0.6656 0.4719; 0.1515 0.9123 0.4722; 0.0119 0.5102 0.7217; 0.1508 0.7577 0.7259; 0.9818 0.6559 0.9784; 0.1534 0.9244 0.9762; 0.3318 0.0064 0.2262; 0.5014 0.2432 0.2242; 0.3292 0.1802 0.4757; 0.5092 0.4044 0.4659; 0.3303 0.9918 0.7227; 0.5160 0.2422 0.7220; 0.3177 0.1813 0.9713; 0.4932 0.4263 0.9739; 0.3357 0.4841 0.2241; 0.4989 0.7631 0.2297; 0.3308 0.6813 0.4763; 0.5097 0.9180 0.4771; 0.3286 0.4897 0.7174; 0.5101 0.7567 0.7239; 0.3409 0.6600 0.9717; 0.4946 0.9076 0.9743; 0.6663 0.9973 0.2267; 0.8328 0.2308 0.2317; 0.6672 0.1591 0.4704; 0.8498 0.4026 0.4781; 0.6695 0.9941 0.7241; 0.8311 0.2324 0.7199; 0.6811 0.1667 0.9792; 0.8486 0.4048 0.9738; 0.6578 0.4932 0.2039; 0.8280 0.7644 0.2312; 0.6678 0.6818 0.4885; 0.8353 0.9197 0.4786; 0.6832 0.5170 0.7426; 0.8381 0.7552 0.7194; 0.6682 0.6857 0.9687; 0.8518 0.9106 0.9724"}}, "run_times": ["one route's r²SCAN+rVV10 relaxations and elastic bands in our DFT code, with starts and steps from PET-MAD (95 atoms): 768 s on 8 vCPUs (AMD EPYC 9755).", "a search for paths with PET-MAD, and its r²SCAN+rVV10 saddles in our DFT code, 2 runs (95 atoms): 1,951 to 5,602 s each on 16 vCPUs (Intel Xeon 6975P-C, Intel Xeon Platinum 8488C).", "r²SCAN+rVV10 single points in our DFT code, with a search for lower electronic states and Bader charges (95 atoms): 723 s on 8 vCPUs (AMD EPYC 9755).", "the phases, bands and saddle relaxed again in r²SCAN, in our DFT code, with steps from PET-MAD (95 atoms): 470 s on 8 vCPUs (AMD EPYC 9755).", "r²SCAN single points in our DFT code, with a search for lower electronic states (95 atoms): 326 s on 8 vCPUs (AMD EPYC 9755).", "the phases, bands and saddle relaxed again in PBEsol, in our DFT code, with steps from PET-MAD (95 atoms): 385 s on 8 vCPUs (AMD EPYC 9755).", "PBEsol single points in our DFT code, with a search for lower electronic states (95 atoms): 91 s on 8 vCPUs (AMD EPYC 9755).", "the phases, bands and saddle relaxed again in LDA, in our DFT code, with steps from PET-MAD (95 atoms): 486 s on 8 vCPUs (AMD EPYC 9755).", "LDA single points in our DFT code, with a search for lower electronic states (95 atoms): 51 s on 8 vCPUs (AMD EPYC 9755).", "HSE06 single points in our DFT code, with a search for lower electronic states (95 atoms): 28 s on one H100.", "r²SCAN+rVV10 single points in our DFT code, with a search for lower electronic states and Berry phases (95 atoms): 488 s on 8 vCPUs (AMD EPYC 9755).", "r²SCAN single points in our DFT code, with a search for lower electronic states and Berry phases (95 atoms): 512 s on 8 vCPUs (AMD EPYC 9755).", "PBEsol single points in our DFT code, with a search for lower electronic states and Berry phases (95 atoms): 159 s on 8 vCPUs (AMD EPYC 9755).", "LDA single points in our DFT code, with a search for lower electronic states and Berry phases (95 atoms): 111 s on 8 vCPUs (AMD EPYC 9755)."]}